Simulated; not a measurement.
{"formula": "Mg2InBi", "space_group": "P2_1/m", "property": "optical response and colour of a metal", "method": {"name": "r²SCAN+rVV10", "program": "dft", "known_error": "In our tests on 21 metals, its reflectance near 633 nm missed the measured one by 4 percentage points in the median, but by 19 to 28 in copper, TiN and AuAl₂, and in an earlier test by 38 in VN."}, "notes": ["The spectrum is that of independent particles, without local fields or spin–orbit coupling. The free electrons' damping isn't calculated, but taken as 0.1 eV. The transitions between bands are smeared by 0.1 eV, and their lifetimes, which would smooth peaks and dips, are left out.", "A reflectance is a flat surface's at normal incidence, and the colour is that of its mirror reflection in daylight. They and ε are means over polarisations. The film is free-standing and has that mean ε, and the sunlight is AM1.5G. The sphere is far smaller than the wavelength, and a value for a range is a mean over photon energy.", "The lowest plasmon is taken as the first energy at which ε₁ rises through zero with an ε₂ under 2, or under 5 if that zero is sharp. The strongest peak of energy loss can lie far higher. Over 8 eV ε₁ often grazes zero, so the plasmon can be many eV wide, and another zero could have counted. Its energy hasn't been tested against measurement."], "values": {"unscreened_plasma_energy_of_free_electrons_eV": 3.91, "least_unscreened_plasma_energy_over_polarisations_eV": 3.46, "polarisation_of_plasmon_and_onset": "in the direction in which the crystal conducts best", "lowest_plasmon_eV": 12.34, "interband_onset_eV": null, "reflectance_percent": {"450 nm": 68, "550 nm": 64, "633 nm": 62, "650 nm": 62}, "permittivity_at_633_nm": {"ε1": 0.25, "ε2": 36}, "interband_ε2": {"0.5 eV": 46, "0.75 eV": 40, "1 eV": 41, "1.25 eV": 37, "1.5 eV": 35, "2 eV": 36, "3 eV": 18, "5 eV": 3.5}, "colour_CIELAB": {"L*": 84, "a*": 0, "b*": -3, "C*": 3}, "sunlight_absorbed_by_an_opaque_piece_percent": 36, "daylight_through_a_10_nm_film_percent": 12, "width_of_hyperbolic_range_eV": 0.0, "absorption_of_a_small_sphere_in_water_um2_per_um3": {"400 to 700 nm": 9.1, "700 to 1350 nm": 3.6}, "mean_interband_ε2_from_800_to_2500_nm": 39}, "structure": {"cell": {"a": 6.24, "b": 5.053, "c": 6.623, "beta": 104.56}, "sites": [["Mg", "2e", 0.151, 0.25, 0.0864], ["Mg", "2e", 0.2832, 0.25, 0.6375], ["In", "2e", 0.6458, 0.25, 0.0769], ["Bi", "2e", 0.7883, 0.25, 0.6394]], "relaxed_in": "r²SCAN+rVV10", "starting_structure": "a calculated one from the Alexandria database"}, "ground_state": {"method": "r²SCAN+rVV10", "program": "dft", "energy_above_hull_meV_per_atom": 92, "magnetic_order": "none"}, "notes_on_the_results": {"notes": ["The free electrons' plasma energy is 3.91 eV (4.4 along b, 3.8 nearly perpendicular to the bc plane and 3.5 at 8° from c). The plasmon is given for light polarised in the direction in which the crystal conducts best. With the transitions between bands, the lowest plasmon lies at 12.34 eV, where that polarisation's ε₁ rises through zero and ε₂, with the free electrons' part, is 0.24.", "For light polarised in the direction in which the crystal conducts best, the ε₂ of the transitions between bands is already over 1 at 0.3 eV, the lowest energy that is looked at, so no onset is given. A clear window, in which it stays under 1 just above the plasmon, is looked for only where the plasmon lies under 5 eV.", "At 633 nm, by axis, ε is −4.5 + 33i along b, −3.2 + 36i along c and 8.4 + 40i perpendicular to the bc plane. Depending on the polarisation, the reflectance runs from 57 to 66%, a contrast of 9 points.", "The absorption of a small sphere of it in water has no strong, clear peak between 0.5 and 5 eV, but rises to 86 μm² per μm³ by 5 eV. The sphere's plasmon needs ε₁ near −3.5 and a small ε₂.", "From 0.44 eV to 2.55 eV, ε₁ is negative for one polarisation and positive for another. But to count as hyperbolic it has to be larger in size than ε₂ in both, and no such range is 0.05 eV wide. Within that stretch it comes nearest at 0.67 eV, where ε is −12 + 33i along a and 18 + 50i perpendicular to the ab plane."]}, "run_times": {"this_property": ["r²SCAN+rVV10 single point with independent-particle optics (8 atoms, 288 k-points, 144-point k-mesh for the optics, 106 bands, k·p interpolation between the k-points): 34 s on 16 vCPUs (AMD EPYC)."]}}